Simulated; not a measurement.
{"formula": "Mn(IO3)2", "space_group": "P2_1", "property": "magnetic ordering temperature, exchange couplings and magnons", "method": {"name": "r²SCAN fit to collinear orders' energies, with a classical Monte Carlo", "program": "The DFT code and UppASD 6.0.2", "known_error": "On insulators in our tests, it came within a quarter of the measured ordering temperature for 8 of 17, and was mostly too high."}, "notes": ["The couplings are from the energies of collinear orders, with the relaxed crystal held. 16 runs were made, in cells of up to 36 atoms. The k-meshes have 16 to 36 points.", "The magnons are from linear spin-wave theory without anisotropy.", "The Curie–Weiss temperature is much rougher than an ordering temperature, and can have the wrong sign where couplings compete.", "A coupling's neighbours are the number of such pairs that an atom of its first site has, on average.", "With the same couplings, quantum spins S would have mean-field and Curie–Weiss temperatures (S + 1)/S times as large as these classical ones.", "For Cr, Mn, Fe and Ni, r²SCAN's couplings are about 1.2 to 2.2 times too strong (judging by Alaei et al., arXiv:2504.15764). Classical spins order too low, which partly hides that in the temperature.", "The values leave out spin–orbit coupling.", "The remaining notes are on the crystal's structure and ground state.", "r²SCAN can choose the wrong magnetic order, or give one to a crystal that really has none."], "caution": "Some of these results are doubtful; see the notes after them.", "values": {"neel_temperature_K": 16, "mean_field_temperature_K": 23, "curie_weiss_temperature_K": -32, "model_keeps_the_order": true, "magnon_bandwidth_meV": 2.9, "fastest_magnon_speed_km_per_s": 2.1, "slowest_magnon_speed_km_per_s": 0.67, "mean_spins_with_what_they_induce_μB": {"Mn": 5.0}, "chief_couplings": [{"pair": "Mn–Mn", "distance_Å": 5.62, "neighbours": 2, "spins": "parallel", "J_meV": -0.62}, {"pair": "Mn–Mn", "distance_Å": 5.97, "neighbours": 2, "spins": "opposed", "J_meV": -0.76}, {"pair": "Mn–Mn", "distance_Å": 6.17, "neighbours": 4, "spins": "opposed", "J_meV": -0.92}, {"pair": "Mn–Mn", "distance_Å": 6.31, "neighbours": 2, "spins": "opposed", "J_meV": -0.95}]}, "measured": ["The measured Weiss temperature is −10.2 K, by magnetic susceptibility, on a powder (Oyeka et al., arXiv:2108.04290, 2021).", "A measured Weiss temperature is the intercept of a fit, and depends on the range that is fitted and on the crystal field as well as on the exchange.", "Measured: Curie-Weiss temperature -10.2 K (by magnetic susceptibility, on a powder).", "Measured on Mn(IO3)2 (phase not stated): Néel temperature 6.5 K (slightly canted, weak ferromagnetic moment)."], "structure": {"cell": {"a": 5.62, "b": 5.108, "c": 9.676, "beta": 90.3}, "sites": [["Mn", "2a", 0.233, 0, 0.2445], ["I", "2a", 0.2622, 0.5695, 0.5671], ["I", "2a", 0.268, 0.0857, 0.8992], ["O", "2a", 0.0102, 0.2337, 0.3787], ["O", "2a", 0.0937, 0.2836, 0.7787], ["O", "2a", 0.1542, 0.2139, 0.0616], ["O", "2a", 0.3356, 0.7772, 0.4204], ["O", "2a", 0.4535, 0.7681, 0.1072], ["O", "2a", 0.4635, 0.7237, 0.6914]], "relaxed_in": "r²SCAN", "starting_structure": "a calculated one from the Materials Project"}, "ground_state": {"method": "r²SCAN", "program": "dft", "energy_above_hull_meV_per_atom": 75, "magnetic_order": "antiferromagnetic"}, "notes_on_the_results": {"notes": ["They are fitted to E = −Σ J e·e over pairs of unit vectors, so a positive J favours parallel spins. There are 7 couplings, out to 7.6 Å, which take in those of longer bonds. Of the couplings, 2 are too small to tell from none, and taken as none. The fit misses the energies by 0.24 meV per spin, where those energies span 7.2 meV per spin. So large a misfit could hide weak couplings that matter, so the results are rough.", "All of one atom's couplings add up to: Mn +5.89 meV. In such a sum each counts as positive where it favours this order. In the model, parallel spins lie 7.1 meV per spin above this order, with the structure held.", "In the model this order is stable against every small turn, so no spiral, canting or other order lies lower.", "The remaining notes are on the crystal's structure and ground state.", "Learned potentials relaxed some other structures of this formula and put them higher, and DFT didn't calculate them, so one may still be lower.", "Without a U, the gap in r²SCAN of a compound with moments on an open d shell can be several times too narrow."]}, "run_times": {"this_property": ["r²SCAN single point, 15 runs (spin-polarised): from 14 s (36 atoms, 16 k-points) to 26 s (36 atoms, 18 k-points) on 16 vCPUs (AMD EPYC), summing to 4.4 min.", "r²SCAN single point (18 atoms, 36 k-points, spin-polarised): 28 s on 4 vCPUs (AMD EPYC).", "UppASD, classical Heisenberg Monte Carlo temperature scan with the model's ground state and spin waves (2 spins and 10 couplings per cell, supercells of some thousands of spins): 19 s on 16 vCPUs (AMD EPYC).", "Together these used 77 vCPU-minutes."]}}